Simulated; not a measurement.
{"material": "amorphous SiO₂/largely crystalline HfO₂ with an oxide layer of 75% Al and 25% Gd", "family": "dipole layers between amorphous silica and largely crystalline hafnia", "design": {"dopant": "Al", "codopant": "Gd", "share": 25}, "added_cations_1e14_per_cm2": {"Al": 5.44, "Gd": 1.81}, "method": "Learned potentials made this structure. NEP89 quenched the two films, and PET-MAD relaxed them, and then, with every mass set to 25 u, melted the middle of the stack at 5000 K, held it at 3200 K for 4.5 ps, cooled it to 1400 K in 9 ps and then to 100 K, and relaxed it. r²SCAN in VASP at 420 eV (PAW, Γ point, dipole correction) then relaxed it for up to 12 steps, towards 0.12 eV/Å. Atoms tagged 0 stayed where the potentials put them, and those tagged 2 moved as one body. A threshold shift is the vacuum step of a blank, which is the same stack with a layer of HfO₂, less this stack's. The learned potential is poor for open 4f shells, so it melted Y in place of Gd, and only the DFT relaxation tells the two apart. There Gd is trivalent, with its 4f electrons held in the core, so their levels are left out of the gap. Our DFT code has no PAW file of Eu, Gd or Yb with 4f in the core, so VASP calculated these cells. The undoped ones are our DFT code's.", "check_against_measurements": "This method missed its check: for six elements, differences between mean shifts were 0.32 V off, where 0.25 was allowed and predicting no change gives 0.44. That supports a large change's direction, and not its size. The other quantities are unchecked. Measured with Al alone, in other stacks: +40 mV for each 10¹⁴/cm² (Suarez-Segovia et al., IEEE Electron Device Letters), and +0.12 V for 0.56 nm of its oxide (Zheng et al., IEEE Transactions on Electron Devices, 2022). Measured with Gd alone, in other stacks: about −0.35 V from a cap of unknown dose, though +0.11 V without the gate's silicon overlayer (Caraveo-Frescas et al., Applied Physics Letters, 2012).", "limits": "There is no silicon channel, gate metal or fixed charge, and the layer was put at the interface by hand. The potentials have no explicit long-range electrostatics. PET-MAD's energies favour large dipoles more than r²SCAN's do, so it probably exaggerates differences between layers. The slab's free faces can set its gap. The melt's height is fixed by an assumed volume for each oxide, which the added thickness mostly repeats.", "note": "This is one small glass. Its step scatters from glass to glass by 0.6 to 1.2 V, depending on the layer, so only the mean of many is a prediction. A state's shares are of its weight inside VASP's PAW spheres, and another division would give other shares.", "zero_of_the_shifts": "The blank only adds HfO₂ to HfO₂, which should shift nothing, yet its vacuum step lies 0.26 ± 0.05 V from that of the stack with no layer, for an unknown cause. So the zero of these shifts is unsure by about that much, and those from the blank were mostly more negative than the measured ones. This layer's mean shift is negative from the blank and positive from the stack with no layer, so the calculation doesn't show which way it moves a threshold.", "threshold_shift_of_all_cells_V": {"mean": -0.094, "standard_error": 0.076, "cells": 127, "mean_from_the_stack_with_no_layer": 0.171}, "r2SCAN": {"vacuum_step_hafnia_less_silica_eV": -1.992, "slab_gap_eV": 3.923, "highest_filled_state_shares": {"O": 0.97, "Si": 0.01, "Hf": 0.0, "Gd": 0.03, "Al": 0.0}, "lowest_empty_state_shares": {"O": 0.15, "Si": 0.0, "Hf": 0.84, "Gd": 0.0, "Al": 0.0}, "threshold_shift_V": 0.627, "largest_force_left_eV_per_angstrom": 0.1, "dopants": {"Al": {"effective_coordination_number": 3.94, "oxygen_bond_angstrom": 1.767, "share_of_its_oxygens_on_Si": 0.5, "share_of_its_oxygens_on_Hf": 0.45}, "Gd": {"effective_coordination_number": 5.53, "oxygen_bond_angstrom": 2.307, "share_of_its_oxygens_on_Si": 0.33, "share_of_its_oxygens_on_Hf": 0.42}}, "Si_O_Si_bridges": 42, "oxygens_on_one_Si": 12, "O_O_bonds": 0}, "structure_from_the_learned_potentials": {"cell_angstrom": [10.5, 10.5, 29.0], "elements": "O O O O O Si Si O Si Si Si Si O O O O O O Si O O O Si O Si Si O Si Si O O O O O O Si O O O O Si O O O O Si Si Si O O O Si Si Si O O O O O O O Si O O O Si O O Si Si O O Hf O O O Hf Hf O O O O Hf O O Hf O O Hf O Hf O O O Hf O O O O O Hf Hf O O O O O O O Hf O O O O O O O Hf Hf Hf Hf O O O O O Hf O O Hf Hf O O Hf Hf O O Hf Hf O Hf Hf O O Gd O Al O O O O Al Al O O O Al Gd Al O Al O O O", "tags": "00011101110100101100001110110011101000110001010010101100001001111000111112211211212111211122221112222112222221121112112221112222221211211211122111111111111111111111", "positions_angstrom": [[0.65, 7.372, 8.769], [7.923, 1.244, 8.998], [8.606, 9.774, 5.985], [9.98, 2.247, 14.247], [2.954, 10.314, 10.885], [7.576, 7.143, 10.112], [7.054, 9.508, 6.427], [6.825, 8.362, 10.794], [8.233, 2.828, 9.37], [2.274, 6.548, 12.864], [3.577, 5.791, 7.36], [4.155, 9.015, 13.478], [9.646, 9.429, 8.292], [1.666, 3.479, 5.433], [9.149, 7.544, 10.286], [0.365, 2.667, 7.531], [8.353, 4.206, 13.992], [3.88, 6.777, 16.165], [6.63, 6.561, 7.163], [2.725, 1.775, 7.054], [2.504, 6.864, 6.76], [7.392, 6.573, 8.607], [0.503, 3.048, 11.041], [0.87, 1.479, 11.353], [7.183, 5.275, 13.753], [6.426, 0.661, 8.735], [5.476, 0.584, 10.062], [6.167, 4.508, 11.076], [10.016, 9.482, 6.724], [9.395, 3.806, 5.66], [9.69, 3.03, 10.058], [7.116, 5.8, 10.888], [2.936, 8.031, 13.127], [0.58, 0.2, 6.541], [5.017, 9.647, 12.199], [1.262, 1.297, 7.544], [8.175, 3.65, 7.973], [7.003, 2.709, 5.734], [7.01, 3.296, 10.373], [2.649, 6.118, 11.34], [0.353, 3.848, 6.384], [1.536, 0.612, 8.972], [5.041, 6.431, 7.451], [4.204, 1.616, 12.286], [3.737, 4.37, 6.614], [0.642, 1.643, 15.204], [5.783, 1.675, 6.043], [3.136, 2.977, 6.049], [6.139, 4.552, 12.716], [4.432, 2.27, 5.316], [2.998, 5.407, 13.815], [7.929, 3.869, 6.386], [3.022, 4.927, 10.32], [1.436, 0.205, 10.512], [6.676, 9.743, 8.0], [6.801, 7.912, 6.258], [5.627, 1.62, 7.677], [6.175, 0.134, 5.601], [4.614, 4.506, 10.554], [0.434, 5.36, 7.001], [0.163, 8.031, 6.308], [10.218, 8.464, 9.503], [0.481, 9.397, 10.594], [8.008, 6.695, 13.505], [0.235, 4.761, 14.884], [0.928, 6.899, 7.214], [2.892, 5.455, 8.791], [7.207, 5.324, 6.276], [4.42, 0.393, 11.283], [9.92, 3.813, 13.853], [1.882, 3.741, 10.474], [0.022, 3.885, 12.346], [10.241, 2.166, 18.372], [1.612, 10.464, 21.671], [10.356, 8.069, 23.682], [6.872, 6.223, 20.098], [4.134, 4.579, 15.161], [3.359, 1.381, 22.155], [5.297, 6.067, 18.136], [1.786, 8.518, 17.922], [6.86, 0.011, 23.626], [0.158, 0.182, 15.635], [10.357, 6.629, 22.158], [1.683, 1.161, 18.264], [6.612, 8.025, 16.401], [8.62, 4.934, 19.529], [5.107, 7.744, 21.868], [3.22, 6.378, 19.841], [1.575, 9.99, 19.474], [6.103, 0.429, 17.606], [5.108, 9.217, 23.256], [8.619, 5.215, 21.672], [3.358, 0.011, 23.628], [8.605, 7.741, 21.87], [3.347, 2.451, 18.144], [3.351, 9.197, 19.861], [8.588, 3.45, 18.035], [6.854, 8.07, 23.684], [5.108, 2.495, 21.864], [6.86, 5.26, 23.627], [5.108, 3.966, 23.255], [1.454, 5.202, 19.588], [8.671, 0.969, 18.043], [10.361, 5.26, 23.632], [3.358, 5.262, 23.629], [3.359, 8.071, 23.682], [8.619, 10.464, 21.672], [1.61, 5.214, 21.672], [10.36, 0.009, 23.629], [6.85, 7.491, 18.456], [10.312, 1.011, 20.056], [8.609, 2.492, 21.869], [5.052, 8.638, 18.186], [10.308, 9.014, 19.5], [0.041, 3.75, 19.585], [1.608, 7.742, 21.871], [3.114, 3.869, 19.438], [3.494, 7.489, 18.101], [3.357, 6.632, 22.157], [6.856, 6.631, 22.158], [1.609, 9.216, 23.257], [10.332, 6.314, 20.022], [6.871, 3.744, 19.825], [0.536, 2.713, 16.545], [5.113, 10.468, 21.671], [10.36, 2.82, 23.679], [8.609, 9.215, 23.257], [6.857, 2.821, 23.681], [1.611, 2.492, 21.868], [1.611, 3.966, 23.256], [8.622, 10.102, 19.587], [3.361, 2.82, 23.681], [5.388, 8.072, 14.013], [5.161, 4.776, 19.569], [6.858, 1.382, 22.156], [2.836, 3.964, 16.58], [8.299, 8.983, 17.823], [8.612, 3.966, 23.256], [5.178, 10.14, 19.558], [6.884, 1.076, 20.033], [6.974, 2.226, 18.378], [10.36, 1.379, 22.155], [5.11, 5.217, 21.67], [1.044, 5.645, 17.606], [7.187, 8.831, 12.835], [4.591, 2.774, 14.776], [7.104, 9.745, 16.637], [6.901, 8.967, 19.923], [6.081, 5.542, 14.999], [9.91, 7.949, 15.482], [9.339, 8.991, 13.249], [5.456, 7.172, 15.504], [9.78, 7.337, 13.796], [3.922, 1.281, 19.668], [5.216, 3.206, 17.945], [7.791, 10.118, 15.095], [9.474, 9.629, 14.914], [10.214, 7.622, 17.638], [1.133, 4.427, 16.317], [2.078, 1.832, 14.57], [3.704, 1.482, 13.986], [8.462, 6.267, 18.063], [0.694, 6.701, 13.06], [3.852, 10.264, 14.415]]}, "structure_after_r2SCAN": {"cell_angstrom": [10.5, 10.5, 29.0], "elements": "O O O O O Si Si O Si Si Si Si O O O O O O Si O O O Si O Si Si O Si Si O O O O O O Si O O O O Si O O O O Si Si Si O O O Si Si Si O O O O O O O Si O O O Si O O Si Si O O Hf O O O Hf Hf O O O O Hf O O Hf O O Hf O Hf O O O Hf O O O O O Hf Hf O O O O O O O Hf O O O O O O O Hf Hf Hf Hf O O O O O Hf O O Hf Hf O O Hf Hf O O Hf Hf O Hf Hf O O Gd O Al O O O O Al Al O O O Al Gd Al O Al O O O", "tags": "00011101110100101100001110110011101000110001010010101100001001111000111112211211212111211122221112222112222221121112112221112222221211211211122111111111111111111111", "positions_angstrom": [[0.65, 7.372, 8.769], [7.923, 1.244, 8.998], [8.606, 9.774, 5.985], [9.983, 1.976, 14.303], [2.956, 10.191, 10.838], [7.545, 7.15, 10.104], [7.054, 9.508, 6.427], [6.877, 8.419, 10.785], [8.262, 2.817, 9.352], [2.314, 6.334, 12.936], [3.577, 5.791, 7.36], [4.151, 8.84, 13.534], [9.646, 9.429, 8.292], [1.666, 3.479, 5.433], [9.139, 7.484, 10.273], [0.365, 2.667, 7.531], [8.442, 4.031, 14.125], [4.01, 6.378, 16.248], [6.63, 6.561, 7.163], [2.725, 1.775, 7.054], [2.504, 6.864, 6.76], [7.392, 6.573, 8.607], [0.514, 2.97, 11.058], [0.903, 1.408, 11.358], [7.25, 5.04, 13.755], [6.426, 0.661, 8.735], [5.486, 0.488, 10.063], [6.153, 4.458, 11.039], [10.016, 9.482, 6.724], [9.395, 3.806, 5.66], [9.707, 2.987, 10.071], [6.933, 5.866, 10.89], [2.938, 7.824, 13.263], [0.58, 0.2, 6.541], [4.958, 9.441, 12.207], [1.262, 1.297, 7.544], [8.175, 3.65, 7.973], [7.003, 2.709, 5.734], [7.041, 3.31, 10.319], [2.709, 6.009, 11.394], [0.353, 3.848, 6.384], [1.536, 0.612, 8.972], [5.041, 6.431, 7.451], [4.236, 1.441, 12.276], [3.737, 4.37, 6.614], [0.711, 1.346, 15.161], [5.783, 1.675, 6.043], [3.136, 2.977, 6.049], [6.278, 4.328, 12.664], [4.432, 2.27, 5.316], [3.053, 5.182, 13.87], [7.929, 3.869, 6.386], [3.021, 4.863, 10.304], [1.45, 0.144, 10.494], [6.676, 9.743, 8.0], [6.801, 7.912, 6.258], [5.627, 1.62, 7.677], [6.175, 0.134, 5.601], [4.596, 4.4, 10.548], [0.434, 5.36, 7.001], [0.163, 8.031, 6.308], [10.192, 8.44, 9.5], [0.46, 9.366, 10.588], [8.04, 6.475, 13.483], [0.386, 4.391, 15.012], [0.928, 6.899, 7.214], [2.892, 5.455, 8.791], [7.207, 5.324, 6.276], [4.431, 0.219, 11.27], [9.988, 3.56, 13.946], [1.856, 3.706, 10.467], [0.031, 3.698, 12.425], [10.417, 1.568, 18.37], [1.802, 9.799, 21.69], [10.547, 7.404, 23.7], [7.062, 5.611, 20.107], [4.191, 4.324, 15.202], [3.55, 0.715, 22.174], [5.452, 5.477, 18.168], [1.986, 8.039, 17.919], [7.051, -0.654, 23.645], [0.298, -0.137, 15.576], [10.548, 5.964, 22.177], [1.839, 0.61, 18.24], [6.785, 7.532, 16.424], [8.811, 4.348, 19.545], [5.298, 7.078, 21.887], [3.41, 5.764, 19.907], [1.78, 9.438, 19.473], [6.241, -0.147, 17.71], [5.299, 8.552, 23.275], [8.81, 4.55, 21.691], [3.549, -0.654, 23.647], [8.796, 7.076, 21.889], [3.509, 1.874, 18.189], [3.528, 8.542, 19.856], [8.762, 2.855, 18.092], [7.045, 7.404, 23.703], [5.299, 1.83, 21.883], [7.05, 4.595, 23.646], [5.299, 3.301, 23.274], [1.643, 4.603, 19.631], [8.837, 0.375, 18.085], [10.552, 4.595, 23.65], [3.549, 4.596, 23.648], [3.55, 7.406, 23.701], [8.81, 9.798, 21.691], [1.801, 4.548, 21.691], [10.551, -0.656, 23.648], [7.028, 6.888, 18.465], [10.502, 0.417, 20.07], [8.8, 1.827, 21.888], [5.255, 8.039, 18.24], [10.518, 8.445, 19.502], [0.266, 3.151, 19.541], [1.798, 7.077, 21.89], [3.287, 3.264, 19.489], [3.644, 6.965, 18.228], [3.548, 5.966, 22.176], [7.047, 5.966, 22.177], [1.8, 8.551, 23.276], [10.507, 5.678, 20.082], [7.058, 3.15, 19.859], [0.677, 2.281, 16.589], [5.304, 9.803, 21.69], [10.551, 2.154, 23.698], [8.8, 8.55, 23.276], [7.048, 2.156, 23.7], [1.802, 1.827, 21.887], [1.802, 3.3, 23.276], [8.815, 9.495, 19.619], [3.552, 2.155, 23.7], [5.4, 7.93, 14.111], [5.34, 4.174, 19.588], [7.048, 0.717, 22.175], [3.016, 3.491, 16.652], [8.464, 8.412, 17.872], [8.803, 3.3, 23.275], [5.366, 9.53, 19.59], [7.067, 0.463, 20.08], [7.158, 1.643, 18.449], [10.551, 0.714, 22.174], [5.3, 4.551, 21.689], [1.282, 5.176, 17.69], [7.221, 8.693, 12.878], [4.688, 2.557, 14.741], [7.282, 9.231, 16.725], [7.089, 8.354, 19.946], [6.108, 5.281, 14.953], [9.99, 7.63, 15.463], [9.41, 8.749, 13.256], [5.512, 6.892, 15.507], [9.796, 7.081, 13.762], [3.996, 0.619, 19.715], [5.376, 2.574, 18.055], [7.906, 9.758, 15.208], [9.581, 9.316, 14.934], [10.406, 7.104, 17.583], [1.314, 3.96, 16.399], [2.097, 1.651, 14.46], [3.745, 1.314, 13.957], [8.659, 5.691, 18.091], [0.727, 6.412, 13.117], [3.868, 10.112, 14.451]]}, "run_times": ["melt and quench of 2 cells with the learned potential PET-MAD, 64 runs (164 atoms): 2,095 to 5,584 s each on 4 vCPUs (AMD EPYC, Intel Xeon).", "r²SCAN relaxation in VASP, 128 runs (164 atoms): 663 to 18,390 s each on 16 vCPUs (AMD EPYC, Intel Xeon).", "HSE06 single point in VASP, 4 runs (164 atoms): 1,049 to 1,639 s each on 16 vCPUs (AMD EPYC, Intel Xeon)."]}